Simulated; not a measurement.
{"formula": "Zr3Pd2CuAl3", "space_group": "P-62m", "property": "relaxed structure and formation energy", "method": {"name": "r²SCAN", "program": "dft", "known_error": "On alloys and other crystals with few anions or none in our tests, it missed measured formation enthalpies by 0.05 eV per atom and volumes by 1.5% on average. Its competing phases and elements may have used any of our builds. Put on one zero, their energies agreed within 0.13 meV per atom in nine of ten, but about one magnetic run in fifty ended in another state."}, "notes": ["A learned potential took the relaxation's first steps, and DFT finished it. No distortion of lower symmetry was looked for, except any that an order of spins or orbitals brings, so the crystal may be unstable against one.", "The hull is built from a list of measured and predicted phases of these elements, in the same method. Most of those were relaxed by a learned potential and then loosely by DFT, which in a few left the potential's cell as it was.", "In our tests the cohesive energies of 22 transition metals missed by 0.4 eV per atom on average, and a compound carries its elements' errors in proportion.", "The states at the Fermi level are averaged over about 0.1 eV.", "The formation energy is relative to ω-Zr (lower in r²SCAN than its usual form), fcc Pd (ferromagnetic in r²SCAN, unlike the real metal; the moments lower that metal by about 10 meV per Pd atom), fcc Cu and fcc Al.", "Our list of phases has no other structure of this formula, so none was compared."], "structure": {"cell": {"a": 7.084, "c": 3.586}, "sites": [["Zr", "3f", 0.3996, 0, 0], ["Pd", "2d", "1/3", "2/3", 0.5], ["Cu", "1a", 0, 0, 0], ["Al", "3g", 0.7537, 0, 0.5]], "relaxed_in": "r²SCAN", "before_relaxation": {"source": "a calculated one from the Alexandria database", "space_group": "P-62m", "cell": {"a": 7.19, "c": 3.544}, "sites": [["Zr", "3f", 0.3953, 0, 0], ["Pd", "2d", "1/3", "2/3", 0.5], ["Cu", "1a", 0, 0, 0], ["Al", "3g", 0.7491, 0, 0.5]]}}, "values": {"formation_energy_eV_per_atom": -0.671, "energy_above_hull_meV_per_atom": 35, "cohesive_energy_eV_per_atom": 5.11, "band_gap_eV": 0.0, "states_at_fermi_level_per_eV_per_atom": 0.49, "unenhanced_sommerfeld_coefficient_mJ_per_K2_per_mol_of_atoms": 1.16, "density_g_per_cm3": 6.72, "volume_Å3_per_atom": 17.32, "magnetic_order": "none", "dimensions_of_bonding": 3, "is_polar": false, "nearest_neighbours_Å": {"Cu–Al": 2.5, "Pd–Al": 2.72, "Zr–Pd": 2.81}, "neighbours": {"Zr": "4 Pd at 2.81 Å, 1 Cu at 2.83 Å, 6 Al (4 at 3.06 and 2 at 3.08 Å) and 2 Zr at 3.59 Å", "Pd": "3 Al at 2.72 Å and 6 Zr at 2.81 Å", "Cu": "6 Al at 2.50 Å and 3 Zr at 2.83 Å", "Al": "2 Cu at 2.50 Å, 2 Pd at 2.72 Å, 2 Al at 3.02 Å and 6 Zr (4 at 3.06 and 2 at 3.08 Å)"}, "shortest_distances_of_other_pairs_Å": {"Pd–Pd": 3.59, "Cu–Cu": 3.59}, "lowest_mixture_of_other_formulas": [{"formula": "ZrPdAl", "space_group": "P-62c", "share_of_atoms": 0.5, "formation_energy_eV_per_atom": -0.801, "structure_is_by_analogy": true}, {"formula": "Zr3PdCu2Al3", "space_group": "P-62m", "share_of_atoms": 0.5, "formation_energy_eV_per_atom": -0.611, "structure_is_from": "OQMD"}], "energy_above_that_mixture_meV_per_atom": 35}, "notes_on_the_results": {"notes": ["No lower state came from starting with parallel or opposed spins."]}, "run_times": {"relaxation_and_ground_state": ["The learned potential PET-MAD, first guess at the structure, which DFT may not use (9 atoms): 17 s on 4 vCPUs (AMD EPYC).", "r²SCAN single point, 9 runs: from 9 s (9 atoms, 250 k-points, light settings) to 32 s (9 atoms, 250 k-points, spin-polarised, light settings) on 4 vCPUs (AMD EPYC), summing to 2.7 min.", "r²SCAN single point, 3 runs (18 atoms, 180 k-points, spin-polarised, light settings): 22 to 27 s each on 16 vCPUs, summing to 72 s.", "r²SCAN relaxation (9 atoms, 275 k-points, 6 steps): 26 s on 4 vCPUs (AMD EPYC).", "r²SCAN single point with band energies (9 atoms, 396 k-points, bands at 148 k-points): 10 s on 16 vCPUs (AMD EPYC).", "Together these used 35 vCPU-minutes."]}}